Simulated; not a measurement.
{"formula": "Nb5VW2", "space_group": "I4/mmm", "property": "Bader charges", "method": {"name": "r²SCAN, with Bader's analysis of the density", "program": "our DFT code", "known_error": "In our tests on over 100 crystals, our DFT code's and VASP's mean charges of an element differed by 0.01 e in the median, and by about 0.3 e at most, in perchlorates, where our DFT code's match a calculation with all the electrons."}, "notes": ["Sites are numbered by element in the order of the structure's list, and are given only where an element's atoms differ by 0.05 e or more.", "A Bader charge is not an oxidation state: in a salt it's usually smaller, and in an alloy it also counts how the atoms share the space.", "Our own script averages the atoms' charges, and gives any maximum of the density on a bond between two like atoms of a non-metal or metalloid to those atoms.", "Electrons between the atoms, as in an electride, count as an atom's unless the density has a maximum there.", "The values leave out spin–orbit coupling.", "The remaining notes are on the crystal's structure and ground state.", "A non-collinear magnetic order, of which none was calculated, may be lower.", "r²SCAN can give a metal moments that are too large, or that the real one lacks, and can choose the wrong order."], "caution": "The crystal's structure or ground state is in some doubt; see the notes after the results.", "values": {"mean_charges_e": {"Nb": 0.27, "V": 0.28, "W": -0.8}, "charges_of_unlike_sites_e": {"Nb1": -0.08, "Nb2": 0.35}, "mean_basin_volumes_Å3": {"Nb": 16.5, "V": 13.7, "W": 19.9}}, "structure": {"cell": {"a": 4.578, "c": 12.957}, "sites": [["Nb", "2a", 0, 0, 0], ["Nb", "8g", 0, 0.5, 0.1269], ["V", "2b", 0, 0, 0.5], ["W", "4e", 0, 0, 0.251]], "relaxed_in": "r²SCAN", "starting_structure": "a calculated one from the Alexandria database"}, "ground_state": {"method": "r²SCAN", "program": "our DFT code", "energy_above_hull_meV_per_atom": 54, "magnetic_order": "antiferromagnetic"}, "notes_on_the_results": {"notes": ["The remaining notes are on the crystal's structure and ground state.", "In its magnetic order, a distortion strains the crystal by up to 0.4%, which is averaged out in the structure that is given."]}, "run_times": {"this_property": ["Our DFT code, r²SCAN single point with Bader charges (16 atoms, 400 k-points, spin-polarised): 1.8 min on 16 vCPUs (AMD EPYC)."]}}